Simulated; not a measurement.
{"formula": "Rh2In", "space_group": "Pnma", "property": "relaxed structure and formation energy", "method": {"name": "r²SCAN", "program": "dft", "known_error": "On alloys and other crystals with few anions or none in our tests, it missed measured formation enthalpies by 0.05 eV per atom and volumes by 1.5% on average. Its competing phases and elements may have used any of our builds. Put on one zero, their energies agreed within 0.13 meV per atom in nine of ten, but about one magnetic run in fifty ended in another state."}, "notes": ["A learned potential took the relaxation's first steps, and DFT finished it. No distortion of lower symmetry was looked for, except any that an order of spins or orbitals brings, so the crystal may be unstable against one.", "The hull is built from a list of measured and predicted phases of these elements, in the same method. Most of those were relaxed by a learned potential and then loosely by DFT, which in a few left the potential's cell as it was.", "In our tests the cohesive energies of 22 transition metals missed by 0.4 eV per atom on average, and a compound carries its elements' errors in proportion.", "The states at the Fermi level are averaged over about 0.1 eV.", "A label such as Rh1 counts that element's sites, in the structure's order.", "The formation energy is relative to fcc Rh and tetragonal In.", "Our list of phases has no other structure of this formula, so none was compared."], "structure": {"cell": {"a": 5.543, "b": 4.122, "c": 8.216}, "sites": [["Rh", "4c", 0.0904, 0.25, 0.2444], ["Rh", "4c", 0.1417, 0.25, 0.5737], ["In", "4c", 0.1531, 0.25, 0.9031]], "relaxed_in": "r²SCAN", "before_relaxation": {"source": "a calculated one from the Alexandria database", "space_group": "Pnma", "cell": {"a": 5.587, "b": 4.173, "c": 8.291}, "sites": [["Rh", "4c", 0.0878, 0.25, 0.2433], ["Rh", "4c", 0.1435, 0.25, 0.5735], ["In", "4c", 0.155, 0.25, 0.9032]]}}, "values": {"formation_energy_eV_per_atom": -0.246, "energy_above_hull_meV_per_atom": 98, "cohesive_energy_eV_per_atom": 4.67, "band_gap_eV": 0.0, "states_at_fermi_level_per_eV_per_atom": 0.93, "unenhanced_sommerfeld_coefficient_mJ_per_K2_per_mol_of_atoms": 2.19, "density_g_per_cm3": 11.35, "volume_Å3_per_atom": 15.64, "magnetic_order": "none", "dimensions_of_bonding": 3, "is_polar": false, "nearest_neighbours_Å": {"Rh–In": 2.71, "Rh–Rh": 2.72}, "neighbours": {"Rh1": "7 Rh at 2.72 to 2.90 Å and 5 In (2 at 2.75, 2 at 2.82 and 1 at 2.83 Å) [cuboctahedron]", "Rh2": "5 In at 2.71 to 2.84 Å and 7 Rh at 2.72 to 2.90 Å [cuboctahedron]", "In": "10 Rh at 2.71 to 2.84 Å and 2 In at 3.11 Å [cuboctahedron]"}, "lowest_mixture_of_other_formulas": [{"formula": "RhIn", "space_group": "Pm-3m", "share_of_atoms": 0.667, "formation_energy_eV_per_atom": -0.515, "structure_is_from": "the Materials Project"}, {"formula": "Rh", "share_of_atoms": 0.333}], "energy_above_that_mixture_meV_per_atom": 98}, "notes_on_the_results": {"notes": ["No lower state came from starting with parallel or opposed spins."]}, "run_times": {"relaxation_and_ground_state": ["The learned potential PET-MAD, first guess at the structure, which DFT may not use (12 atoms): 12 s on 4 vCPUs (Intel Xeon).", "r²SCAN single point, 9 runs (12 atoms): from 10 s (180 k-points, light settings) to 30 s (180 k-points, spin-polarised, light settings) on 4 vCPUs, summing to 3.3 min.", "r²SCAN single point, 3 runs (12 atoms): from 7 s to 11 s (both of those: 180 k-points, spin-polarised, light settings) on 16 vCPUs, summing to 25 s.", "r²SCAN relaxation (12 atoms, 210 k-points, 6 steps): 30 s on 4 vCPUs (Intel Xeon 6975P-C).", "r²SCAN single point with band energies (12 atoms, 240 k-points, bands at 225 k-points): 22 s on 4 vCPUs (AMD EPYC 9R45).", "Together these used 24 vCPU-minutes."]}}